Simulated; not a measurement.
{"formula": "BiAuO2", "space_group": "R-3m", "property": "refractive index and optical absorption", "method": {"name": "r²SCAN with spin–orbit coupling, by independent particles, with the shift that would give HSE06's gap without the coupling, and without excitons, local fields or phonons", "program": "dft", "known_error": "In our tests it missed 15 measured gaps of compounds of Tl, Pb or Bi by 0.4 eV on average, mostly too low, and eight refractive indices were 4% too high."}, "notes": ["Each transition is smeared by 0.1 eV, which limits how well an onset is placed.", "The remaining notes are on the crystal's structure and ground state.", "With spin–orbit coupling a gap in r²SCAN is usually too narrow, so it needn't be nearer the real one than the gap without."], "caution": "The crystal's structure or ground state is in some doubt; see the notes after the results.", "values": {"refractive_index_at_long_wavelengths": 2.51, "electronic_permittivity": 6.31, "refractive_index_at_589_nm": 2.72, "refractive_index_at_589_nm_by_polarisation": {"across c": 2.81, "along c": 2.54}, "birefringence_at_long_wavelengths": 0.176, "birefringence_at_589_nm": 0.278, "abbe_number": null, "onset_of_direct_absorption_at_1_per_μm_eV": 2.6, "onset_above_band_gap_eV": 1.47, "onset_of_direct_absorption_at_10_per_μm_eV": 3.04, "direct_absorption_at_589_nm_per_μm": 0, "efficiency_of_an_ideal_solar_cell_0.5_μm_thick_by_direct_absorption_percent": 4.7}, "structure": {"cell": {"a": 3.734, "c": 18.3}, "sites": [["Bi", "3a", 0, 0, 0], ["Au", "3b", 0, 0, 0.5], ["O", "6c", 0, 0, 0.3901]], "relaxed_in": "r²SCAN", "starting_structure": "a calculated one from the Alexandria database"}, "ground_state": {"method": "r²SCAN", "program": "dft", "energy_above_hull_meV_per_atom": 140, "magnetic_order": "none"}, "notes_on_the_results": {"notes": ["Every transition is moved up by 0.90 eV, which without the coupling would make the least direct gap 2.92 eV, as in HSE06. The coupling narrows r²SCAN's least direct gap by 0.64 eV, to 1.38 eV, which the shift makes 2.28 eV. It narrows r²SCAN's band gap by 0.45 eV, and the same change turns the 1.58 eV in HSE06 into 1.13 eV.", "Direct absorption that is under 1 per μm, but can still matter in a thick piece, begins at the least direct gap of 2.28 eV.", "Some polarisation reaches 1 per μm at 2.45 eV, and at 2.78 eV all of them do, a spread of 0.34 eV. By axis, it is first reached at 2.45 eV across c and 2.78 eV along c.", "Up to 9 eV, the mean ε₂, smoothed by 0.1 eV, has a peak of 9.0 at 5.1 eV.", "The mean index rises by 0.2245 from 656 to 486 nm, for an Abbe number of 7.7, which doesn't count, since the crystal absorbs at or near those wavelengths.", "Sunlight (AM1.5G) offers 43.4 mA/cm² above the band gap of 1.13 eV, of which a film 500 nm thick on a mirror, with no reflection at its front, absorbs 6.6 by direct transitions. With only the radiative loss of a perfect absorber with that gap, a film's efficiency would be 4.7%. With so indirect a gap a real film also absorbs with a phonon's help, as silicon does, and could be far more efficient.", "Without the coupling, by the same functional and shift, absorption would reach 1 per μm at 3.04 eV, which is 1.46 eV above its band gap of 1.58 eV; the spread between polarisations would be 0.30 eV; the index at 589 nm would be 2.56; a film's efficiency would be 2.1%.", "The remaining notes are on the crystal's structure and ground state.", "Another structure of this formula, one from the Materials Project in space group P2_1/m, lies 91 meV per atom below the crystal.", "In our tests on compounds of Rh, Ir, Pd, Pt or Au with oxygen or a halogen, so narrow a gap in r²SCAN was typically 45 to 65% narrower than HSE06's, which may itself be too wide."]}, "run_times": {"this_property": ["r²SCAN single point (4 atoms, 108 k-points): 5 s on 4 vCPUs (Intel Xeon).", "HSE06 single point with band energies (4 atoms, 196 k-points, bands at 2 k-points): 14 s on 16 vCPUs (Intel Xeon).", "r²SCAN+SOC single point with band energies (4 atoms, 196 k-points, with a search for the band edges over many further k-points): 12 s on 4 vCPUs (Intel Xeon).", "r²SCAN+SOC single point with independent-particle optics (4 atoms, 784 k-points, 50,176-point k-mesh for the optics, 78 bands): 6.5 min on 16 vCPUs (Intel Xeon).", "r²SCAN single point with independent-particle optics (4 atoms, 784 k-points, 50,176-point k-mesh for the optics, 39 bands): 96 s on 16 vCPUs (Intel Xeon).", "r²SCAN single point with independent-particle optics (4 atoms, 500 k-points, 39 bands, k·p interpolation between the k-points): 27 s on 4 vCPUs (Intel Xeon).", "Together these used 2.3 vCPU-hours."]}}